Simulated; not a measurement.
{"formula": "Pu3O8", "space_group": "Cmcm", "property": "relaxed structure and formation energy", "method": {"name": "r²SCAN", "program": "dft", "known_error": "On compounds of Pa to Cm in our tests, with or without rVV10, it missed over 50 measured formation enthalpies by 0.07 to 0.08 eV per atom and 147 volumes by 2.2% on average."}, "notes": ["A learned potential took the relaxation's first steps, and DFT finished it. No distortion of lower symmetry was looked for, except any that an order of spins or orbitals brings, so the crystal may be unstable against one.", "The values with spin–orbit coupling rest on a further run, with no atom moved and the spins started along c. All the others leave it out. With Pa to Cm we haven't tested the coupling's effect on the formation energy against measurement, and it can differ much between functionals and between programs.", "The hull is built from a list of measured and predicted phases of these elements, in the same method. Most of those were relaxed by a learned potential and then loosely by DFT, which in a few left the potential's cell as it was.", "In our tests the cohesive energies of Th to Cm missed by up to 1 eV per atom.", "The density takes Pu's mass number as 244.", "A label such as Pu1 counts that element's sites, in the structure's order.", "A partly filled 5f shell has several states in r²SCAN, and a calculation can end in one that is up to 0.1 eV per atom above the lowest, with another gap and another ranking of the magnetic orders.", "The moments on plutonium are the spins alone, without the orbital moment, which opposes the spin and is usually as large or larger. The real moments on plutonium, and their order, may be quite different, or they may vanish.", "Plutonium has no stable isotope, so this crystal is radioactive.", "r²SCAN can choose the wrong magnetic order, or give one to a crystal that really has none."], "caution": "Some of these results are doubtful; see the notes after them.", "values": {"formation_energy_eV_per_atom": -2.824, "energy_above_hull_meV_per_atom": 110, "cohesive_energy_eV_per_atom": 5.77, "band_gap_eV": 0.1, "gap_is_direct": false, "least_direct_gap_eV": 0.17, "density_g_per_cm3": 8.47, "volume_Å3_per_atom": 15.33, "magnetic_order": "ferromagnetic", "kind_of_order_is_decided_in_this_method": false, "net_moment_μB_per_formula_unit": 8.0, "formation_energy_with_spin_orbit_eV_per_atom": -2.908, "band_gap_with_spin_orbit_eV": 0.0, "dimensions_of_bonding": 3, "is_polar": false, "nearest_neighbours_Å": {"Pu–O": 1.85}, "neighbours": {"Pu1": "7 O (3 at 1.93 to 2.07 and 4 at 2.39 to 2.42 Å) [distorted PuO₇ pentagonal bipyramid]", "Pu2": "6 O (2 at 1.98, 2 at 1.99 and 2 at 2.29 Å) [PuO₆ octahedron, uneven bonds, angles 79 to 100°]", "Pu3": "7 O (2 at 1.85 and 5 at 2.16 to 2.44 Å, the nearest two 178° apart) [distorted PuO₇ pentagonal bipyramid]", "O1 and O2": "2 Pu at 1.93 to 2.16 Å (180° apart)", "O3": "2 Pu at 1.85 and 2.29 Å (176° apart)", "O4 and O5": "3 Pu (1 at 1.98 to 1.99 and 2 at 2.39 to 2.44 Å)"}, "shortest_distances_of_other_pairs_Å": {"Pu–Pu": 3.53}, "lowest_mixture_of_other_formulas": [{"formula": "PuO2", "space_group": "Fm-3m", "share_of_atoms": 0.818, "formation_energy_eV_per_atom": -3.581, "structure_is_from": "the Materials Project"}, {"formula": "O2", "space_group": "C2/m", "share_of_atoms": 0.182, "formation_energy_eV_per_atom": -0.028, "structure_is_from": "the Materials Project"}], "energy_above_that_mixture_meV_per_atom": 110}, "structure": {"cell": {"a": 7.282, "b": 11.192, "c": 8.279}, "sites": [["Pu", "4c", 0, 0.0127, 0.25], ["Pu", "4c", 0, 0.3322, 0.25], ["Pu", "4c", 0, 0.6471, 0.25], ["O", "4a", 0, 0, 0], ["O", "4c", 0, 0.8402, 0.25], ["O", "8f", 0, 0.3501, 0.5261], ["O", "8g", 0.173, 0.1945, 0.25], ["O", "8g", 0.1756, 0.4669, 0.25]], "relaxed_in": "r²SCAN", "before_relaxation": {"source": "a guess, made by putting other elements into another crystal's structure, and relaxing or resizing it with learned potentials", "space_group": "Cmcm", "cell": {"a": 7.141, "b": 11.258, "c": 8.264}, "sites": [["Pu", "4c", 0, 0.0113, 0.25], ["Pu", "4c", 0, 0.3318, 0.25], ["Pu", "4c", 0, 0.6474, 0.25], ["O", "4a", 0, 0, 0], ["O", "4c", 0, 0.8354, 0.25], ["O", "8f", 0, 0.3516, 0.5251], ["O", "8g", 0.1768, 0.1908, 0.25], ["O", "8g", 0.1812, 0.4707, 0.25]]}}, "notes_on_the_results": {"notes": ["Through their 7 O, Pu1 and Pu3 each share edges with 3 Pu, and corners with 5 Pu. Through its 6 O, Pu2 shares edges with 2 Pu, and corners with 6 Pu (Pu–O–Pu 142 to 176°).", "The strongest bonds, judged by their lengths, form a three-dimensional network, which would be layers without the Pu–O bonds of 2.42 Å or more.", "The formation energy is relative to distorted δ-Pu (not its usual form, antiferromagnetic in r²SCAN, unlike the real metal) and O₂ molecules.", "Learned potentials relaxed some other structures of this formula and put them higher, and DFT didn't calculate them, so one may still be lower. The nearest are in space groups Cmmm and P-62m, and are estimated to lie about 30 and 35 meV per atom higher.", "The relaxed crystal is itself among the listed phases, one built by analogy.", "The magnetic order is undecided, since the lowest states are too close to rank with confidence.", "The gap depends on the order: in r²SCAN and on the same k-points, another state, with opposed spins and no net moment, has a gap of 0.21 eV.", "The band gap is indirect, from the zone-boundary point k = (0, 1, 0) to Γ. Both edges of the gap belong to the majority spin. The least direct gap within one spin lies at the zone-boundary point k = (0, 1, 0). r²SCAN puts the filled 5f levels of plutonium too high and the empty ones too low, so the real gap may be much wider than r²SCAN's, as it was by 1.5 to 2 eV in our tests of three dioxides. Here k is in the reciprocal axes of the conventional cell.", "With spin–orbit coupling it has no gap, as the valence and conduction bands, of both spins together, touch."]}, "run_times": {"relaxation_and_ground_state": ["The learned potential PET-OMat, first guess at the structure, which DFT may not use (22 atoms): 9 s on 4 vCPUs (AMD EPYC).", "r²SCAN single point, 2 runs (22 atoms): 49 s (96 k-points, light settings) and 87 s (36 k-points, spin-polarised) on 4 vCPUs (Intel Xeon).", "r²SCAN single point, 71 runs (spin-polarised): from 33 s (22 atoms, 96 k-points, light settings) to 33 min (44 atoms, 192 k-points) on 16 vCPUs (Intel Xeon), summing to 4.7 h.", "r²SCAN single point, 13 runs (spin-polarised, light settings): from 3.1 min (44 atoms, 54 k-points) to 13 min (88 atoms, 32 k-points) on 32 vCPUs, summing to 79 min.", "r²SCAN relaxation, 7 runs (spin-polarised): from 3.1 min (22 atoms, 60 k-points, 7 steps) to 43 min (44 atoms, 36 k-points, 21 steps) on 16 vCPUs (Intel Xeon), summing to 82 min.", "r²SCAN single point with band energies, 3 runs (22 atoms, spin-polarised): from 60 s (96 k-points, bands at 13 k-points) to 4.1 min (384 k-points, bands at 128 k-points) on 16 vCPUs (Intel Xeon), summing to 6.5 min.", "r²SCAN+SOC single point with band energies (22 atoms, 96 k-points, bands at 13 k-points): 23 min on 16 vCPUs (Intel Xeon).", "Together these used 148 vCPU-hours."]}}